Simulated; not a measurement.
{"formula": "Ni2Cu3Zn3", "space_group": "Pmmm", "property": "plasma frequency and Fermi velocity", "method": {"name": "r²SCAN", "program": "The DFT code and BoltzTraP2 26.3.1", "known_error": "In our tests on 28 metals, its plasma frequencies missed the measured ones by 13% in the median and were mostly too high, most of all in the magnets Fe and FeSn, at 1.7 and 2.6 times the measured."}, "notes": ["BoltzTraP2 interpolated the bands from 2366 irreducible k-points. The sums over the Fermi surface are at 300 K, without spin–orbit coupling. The plasma frequency is Drude's, unscreened. All electrons are taken to have one mean free path λ, which isn't calculated. Correlations that make electrons heavier are left out."], "structure": {"cell": {"a": 3.636, "b": 3.69, "c": 7.003}, "sites": [["Ni", "2q", 0, 0, 0.2507], ["Cu", "1e", 0, 0.5, 0], ["Cu", "2t", 0.5, 0.5, 0.2469], ["Zn", "1b", 0.5, 0, 0], ["Zn", "1d", 0.5, 0, 0.5], ["Zn", "1g", 0, 0.5, 0.5]], "relaxed_in": "r²SCAN", "starting_structure": "a calculated one from the Alexandria database"}, "values": {"plasma_frequency_eV": 6.03, "rms_fermi_velocity_1e5_m_per_s": 6.33, "resistivity_times_mean_free_path_1e-16_ohm_m2": 9.62, "lowest_plasma_frequency_eV": 5.03, "highest_plasma_frequency_eV": 6.81, "resistivity_times_mean_free_path_along_best_axis_1e-16_ohm_m2": 8.38, "resistivity_times_mean_free_path_along_worst_axis_1e-16_ohm_m2": 11.2}, "ground_state": {"method": "r²SCAN", "program": "dft", "energy_above_hull_meV_per_atom": 23, "magnetic_order": "none"}, "notes_on_the_results": {"notes": ["The plasma frequency is 6.81 eV along c, 6.12 along a and 5.03 along b, with a root mean square of 6.03. On their own k-mesh, these sums have 0.41 states per eV and atom at the Fermi level.", "The resistivity times λ is 8.38 × 10⁻¹⁶ Ω m² along c, 9.71 along a and 11.2 along b, with a harmonic mean of 9.62."]}, "run_times": {"this_property": ["r²SCAN single point with band energies (8 atoms, 448 k-points, bands at 150 k-points): 21 s on 4 vCPUs (AMD EPYC).", "r²SCAN single point with band energies, 7 runs (8 atoms, 448 k-points): from 9 s (bands at 360 k-points) to 18 s (bands at 1,183 k-points) on 16 vCPUs (AMD EPYC), summing to 97 s.", "BoltzTraP2, band interpolation and Boltzmann transport, 4 runs (8 atoms, 6 bands): from 15 s (150 irreducible k-points) to 60 s (2,366 irreducible k-points) on 4 vCPUs, summing to 1.8 min.", "Together these used 35 vCPU-minutes."]}}